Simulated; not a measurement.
{"formula": "AgCrSnSe2S2", "space_group": "Imm2", "property": "Mössbauer parameters", "of": {"nucleus": "119Sn"}, "method": {"name": "r²SCAN", "program": "dft", "known_error": "In our tests its isomer shifts missed 27 measured ones by 0.12 mm/s on average, and its splittings were typically a quarter off, and too large for tin(II)."}, "notes": ["The parameters are for atoms at rest. Velocities are for the γ ray of 23.87 keV. The splitting has the sign of eQVzz, for the excited level's tabulated quadrupole moment Q of −132 mb (Stone, IAEA, INDC(NDS)-0833, 2021).", "The hyperfine field rests on the calculated magnetic order, leaves out its orbital and dipolar parts, and isn't given as a value. At Sb in Pd₂MnSb it was 15% too large (Phys. Rev. C 13, OSTI 7362589).", "The isomer shift is against CaSnO₃ or SnO₂, from the density at the nucleus by a straight line that is fitted to the measured shifts of 27 sites. How well it ranks similar crystals hasn't been tested.", "Spin–orbit coupling is left out, which can move the gradients at and beside Sn. In our tests it moved some heavy elements' by next to nothing, and Bi's in Bi₂Se₃ by over half.", "The gradients are those of the magnetic state, whose order, uneven filling of the orbitals or slight distortion can give a site a gradient or an asymmetry that the structure's symmetry forbids.", "The remaining notes are on the crystal's structure and ground state.", "r²SCAN can choose the wrong magnetic order, or give one to a crystal that really has none."], "caution": "The crystal's structure or ground state is in some doubt; see the notes after the results.", "values": {"sites": {"Sn": {"isomer_shift_mm_per_s": 1.45, "quadrupole_splitting_mm_per_s": 0.3, "Vzz_1e21_V_per_m2": -3.51, "asymmetry": 0.3, "Vzz_axis": "at 22° to its shortest bond (to S)", "contact_hyperfine_field_T": null}}}, "structure": {"cell": {"a": 7.512, "b": 7.753, "c": 10.698}, "sites": [["Ag", "2a", 0, 0, 0], ["Ag", "2b", 0, 0.5, 0.2834], ["Cr", "4c", 0.2411, 0, 0.3981], ["Sn", "4d", 0, 0.2444, 0.6402], ["Se", "4c", 0.2554, 0, 0.1595], ["Se", "4d", 0, 0.2854, 0.8897], ["S", "4c", 0.2367, 0, 0.6271], ["S", "4d", 0, 0.2139, 0.4013]], "relaxed_in": "r²SCAN", "starting_structure": "a calculated one from the Materials Project"}, "ground_state": {"method": "r²SCAN", "program": "dft", "energy_above_hull_meV_per_atom": 12, "magnetic_order": "antiferromagnetic"}, "notes_on_the_results": {"notes": ["At Sn the calculation gives a contact hyperfine field of size 1.8 T.", "By Löwdin's projections, Sn's valence shell holds 1.26 s and 1.98 p electrons, of which the p orbital along the axis of Vzz holds 0.67 electrons, and the two across it 0.65 each on average. These counts move charge from anions to cations, so they compare only between sites with like neighbours, and to about 0.03 electron. In our tests an imbalance of under 0.2 electron followed the gradient poorly. In a few test crystals an s electron was worth about +3.6 mm/s of shift, and a p electron −0.4.", "The remaining notes are on the crystal's structure and ground state.", "Without a U, the gap in r²SCAN of a compound with moments on an open d shell can be several times too narrow."]}, "run_times": {"this_property": ["r²SCAN single point with electric field gradients (28 atoms, 150 k-points, spin-polarised): 83 s on 16 vCPUs (AMD EPYC).", "r²SCAN single point (28 atoms, 150 k-points, spin-polarised): 2.3 min on 16 vCPUs (AMD EPYC).", "Together these used 58 vCPU-minutes."]}}